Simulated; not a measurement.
{"formula": "C16H20O", "space_group": "P2_1", "property": "electric field gradients and quadrupole couplings", "method": {"name": "r²SCAN+rVV10", "program": "dft", "known_error": "In our tests on 74 crystals, 83 quadrupole couplings of various elements lay typically 10% from the measured ones, and within 25% four times in five, though small ones can be far off."}, "notes": ["The gradients are for atoms at rest. Vzz is the tensor's principal value of largest size. A coupling is the size of eQVzz/h, for the isotope's tabulated quadrupole moment Q (Stone, IAEA, INDC(NDS)-0833, 2021). A site's number counts its element's sites in the structure's order.", "Our tests had no ²H. Where water or a CH₃, NH₃ or NH₄ group turns, a measured coupling is an average, and can be far smaller.", "The remaining notes are on the crystal's structure and ground state.", "In a crystal of molecules, the gap in r²SCAN+rVV10 was typically 35 to 45% narrower than by G₀W₀ in our tests."], "caution": "Some of these results are doubtful; see the notes after them.", "structure": {"cell": {"a": 11.522, "b": 4.582, "c": 11.968, "beta": 93}, "sites": [["C", "2a", -0.0034, 0, 0.1609], ["C", "2a", 0.0032, 0.8771, 0.2796], ["C", "2a", 0.1061, 0.9286, 0.1], ["C", "2a", 0.1123, 0.9832, 0.3473], ["C", "2a", 0.1159, 0.8461, 0.4621], ["C", "2a", 0.1986, 0.6754, 0.5024], ["C", "2a", 0.2142, 0.0403, 0.1659], ["C", "2a", 0.222, 0.9226, 0.2853], ["C", "2a", 0.2824, 0.5074, 0.5421], ["C", "2a", 0.3179, 0.4948, 0.8043], ["C", "2a", 0.3272, 0.3409, 0.9043], ["C", "2a", 0.3849, 0.6188, 0.6144], ["C", "2a", 0.3975, 0.4486, 0.7223], ["C", "2a", 0.4156, 0.1368, 0.9229], ["C", "2a", 0.4859, 0.2445, 0.7413], ["C", "2a", 0.4947, 0.0889, 0.8412], ["H", "2a", 0.0062, 0.6378, 0.2756], ["H", "2a", 0.0144, 0.7379, 0.836], ["H", "2a", 0.041, 0.8869, 0.5119], ["H", "2a", 0.0747, 0.4331, 0.6766], ["H", "2a", 0.0804, 0.4139, 0.8852], ["H", "2a", 0.1009, 0.0208, 0.0155], ["H", "2a", 0.1042, 0.221, 0.3581], ["H", "2a", 0.1125, 0.6909, 0.09], ["H", "2a", 0.2115, 0.2798, 0.1683], ["H", "2a", 0.2358, 0.6855, 0.2831], ["H", "2a", 0.25, 0.6571, 0.7904], ["H", "2a", 0.2665, 0.383, 0.9688], ["H", "2a", 0.2796, 0.2734, 0.5257], ["H", "2a", 0.2928, 0.9802, 0.124], ["H", "2a", 0.2975, 0.0149, 0.3319], ["H", "2a", 0.3692, 0.8482, 0.6344], ["H", "2a", 0.4238, 0.016, 1.0007], ["H", "2a", 0.4367, 0.4289, 0.1451], ["H", "2a", 0.4516, 0.7075, 0.3217], ["H", "2a", 0.4972, 0.7795, 0.5128], ["O", "2a", 0.4903, 0.5981, 0.5568]], "relaxed_in": "r²SCAN+rVV10", "starting_structure": "a measured one from the Crystallography Open Database"}, "values": {"sites": {"C1": {"Vzz_1e21_V_per_m2": -0.35, "asymmetry": 0.31}, "C2": {"Vzz_1e21_V_per_m2": -0.58, "asymmetry": 0.72}, "C3": {"Vzz_1e21_V_per_m2": -0.28, "asymmetry": 0.18}, "C4": {"Vzz_1e21_V_per_m2": 0.81, "asymmetry": 0.44}, "C5": {"Vzz_1e21_V_per_m2": 1.61, "asymmetry": 0.36}, "C6": {"Vzz_1e21_V_per_m2": -3.82, "asymmetry": 0.19}, "C7": {"Vzz_1e21_V_per_m2": -0.37, "asymmetry": 0.19}, "C8": {"Vzz_1e21_V_per_m2": -0.49, "asymmetry": 0.51}, "C9": {"Vzz_1e21_V_per_m2": 1.24, "asymmetry": 0.72}, "C10": {"Vzz_1e21_V_per_m2": 2.74, "asymmetry": 0.19}, "C11": {"Vzz_1e21_V_per_m2": 2.83, "asymmetry": 0.21}, "C12": {"Vzz_1e21_V_per_m2": 3.43, "asymmetry": 0.37}, "C13": {"Vzz_1e21_V_per_m2": 2.66, "asymmetry": 0.44}, "C14": {"Vzz_1e21_V_per_m2": 2.97, "asymmetry": 0.09}, "C15": {"Vzz_1e21_V_per_m2": 2.85, "asymmetry": 0.08}, "C16": {"Vzz_1e21_V_per_m2": 2.94, "asymmetry": 0.17}, "H1": {"Vzz_1e21_V_per_m2": 2.71, "asymmetry": 0.03, "isotope": "2H", "quadrupole_coupling_size_MHz": 0.187, "highest_NQR_line_MHz": 0.142}, "H2": {"Vzz_1e21_V_per_m2": 2.72, "asymmetry": 0.02, "isotope": "2H", "quadrupole_coupling_size_MHz": 0.188, "highest_NQR_line_MHz": 0.142}, "H3": {"Vzz_1e21_V_per_m2": 2.8, "asymmetry": 0.06, "isotope": "2H", "quadrupole_coupling_size_MHz": 0.193, "highest_NQR_line_MHz": 0.148}, "H4": {"Vzz_1e21_V_per_m2": 2.7, "asymmetry": 0.02, "isotope": "2H", "quadrupole_coupling_size_MHz": 0.187, "highest_NQR_line_MHz": 0.141}, "H5": {"Vzz_1e21_V_per_m2": 2.78, "asymmetry": 0.01, "isotope": "2H", "quadrupole_coupling_size_MHz": 0.192, "highest_NQR_line_MHz": 0.145}, "H6": {"Vzz_1e21_V_per_m2": 2.76, "asymmetry": 0.01, "isotope": "2H", "quadrupole_coupling_size_MHz": 0.191, "highest_NQR_line_MHz": 0.144}, "H7": {"Vzz_1e21_V_per_m2": 2.61, "asymmetry": 0.01, "isotope": "2H", "quadrupole_coupling_size_MHz": 0.181, "highest_NQR_line_MHz": 0.136}, "H8": {"Vzz_1e21_V_per_m2": 2.71, "asymmetry": 0.02, "isotope": "2H", "quadrupole_coupling_size_MHz": 0.187, "highest_NQR_line_MHz": 0.141}, "H9": {"Vzz_1e21_V_per_m2": 2.71, "asymmetry": 0.02, "isotope": "2H", "quadrupole_coupling_size_MHz": 0.187, "highest_NQR_line_MHz": 0.141}, "H10": {"Vzz_1e21_V_per_m2": 2.69, "asymmetry": 0.02, "isotope": "2H", "quadrupole_coupling_size_MHz": 0.186, "highest_NQR_line_MHz": 0.141}, "H11": {"Vzz_1e21_V_per_m2": 2.86, "asymmetry": 0.07, "isotope": "2H", "quadrupole_coupling_size_MHz": 0.198, "highest_NQR_line_MHz": 0.152}, "H12": {"Vzz_1e21_V_per_m2": 2.9, "asymmetry": 0.06, "isotope": "2H", "quadrupole_coupling_size_MHz": 0.2, "highest_NQR_line_MHz": 0.153}, "H13": {"Vzz_1e21_V_per_m2": 2.79, "asymmetry": 0.08, "isotope": "2H", "quadrupole_coupling_size_MHz": 0.193, "highest_NQR_line_MHz": 0.149}, "H14": {"Vzz_1e21_V_per_m2": 2.77, "asymmetry": 0.01, "isotope": "2H", "quadrupole_coupling_size_MHz": 0.191, "highest_NQR_line_MHz": 0.144}, "H15": {"Vzz_1e21_V_per_m2": 2.69, "asymmetry": 0.02, "isotope": "2H", "quadrupole_coupling_size_MHz": 0.186, "highest_NQR_line_MHz": 0.14}, "H16": {"Vzz_1e21_V_per_m2": 2.6, "asymmetry": 0.06, "isotope": "2H", "quadrupole_coupling_size_MHz": 0.18, "highest_NQR_line_MHz": 0.138}, "H17": {"Vzz_1e21_V_per_m2": 2.88, "asymmetry": 0.06, "isotope": "2H", "quadrupole_coupling_size_MHz": 0.199, "highest_NQR_line_MHz": 0.152}, "H18": {"Vzz_1e21_V_per_m2": 2.89, "asymmetry": 0.06, "isotope": "2H", "quadrupole_coupling_size_MHz": 0.2, "highest_NQR_line_MHz": 0.153}, "H19": {"Vzz_1e21_V_per_m2": 2.88, "asymmetry": 0.06, "isotope": "2H", "quadrupole_coupling_size_MHz": 0.199, "highest_NQR_line_MHz": 0.152}, "H20": {"Vzz_1e21_V_per_m2": 2.98, "asymmetry": 0.2, "isotope": "2H", "quadrupole_coupling_size_MHz": 0.206, "highest_NQR_line_MHz": 0.164}, "O": {"Vzz_1e21_V_per_m2": -15.4, "asymmetry": 0.97, "isotope": "17O", "quadrupole_coupling_size_MHz": 9.55, "highest_NQR_line_MHz": 2.54}}}, "ground_state": {"method": "r²SCAN+rVV10", "program": "dft", "energy_above_hull_meV_per_atom": 156, "magnetic_order": "none"}, "notes_on_the_results": {"notes": ["By Löwdin's projections, O's p orbital along the axis of Vzz holds 1.90 electrons, and the two across it 1.50 each on average. These counts move charge from anions to cations, so they compare only between sites with like neighbours, and to about 0.03 electron. In our tests such counts followed large changes of a gradient, but not always those of about 10%.", "Where the asymmetry is near 1, Vzz's sign and axis say little.", "The remaining notes are on the crystal's structure and ground state.", "Its volume ends 6% smaller than in the measured structure from which it began. The calculation leaves out thermal and zero-point expansion."]}, "run_times": {"this_property": ["r²SCAN+rVV10 single point with electric field gradients (74 atoms, 72 k-points): 30 s on 16 vCPUs (AMD EPYC).", "r²SCAN+rVV10 single point (74 atoms, 72 k-points): 46 s on 16 vCPUs (AMD EPYC).", "Together these used 20 vCPU-minutes."]}}